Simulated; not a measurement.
{"formula": "ErRu2Si2", "space_group": "I4/mmm", "property": "electric field gradients and quadrupole couplings", "method": {"name": "r²SCAN", "program": "our DFT code", "known_error": "In our tests on 74 crystals, 83 quadrupole couplings of various elements lay typically 10% from the measured ones, and within 25% four times in five, though small ones can be far off."}, "notes": ["The gradients are for atoms at rest. Vzz is the tensor's principal value of largest size. A coupling is the size of eQVzz/h, for the isotope's tabulated quadrupole moment Q (Stone, IAEA, INDC(NDS)-0833, 2021).", "In our tests on five metals of lanthanides with 4f in the core, each relaxed in both codes, our DFT code's and VASP's gradients at atoms other than the lanthanide and Pt differed by up to a quarter, and small ones and their asymmetries by more.", "Any hyperfine field from the 4f moments of Er is left out.", "The remaining notes are on the crystal's structure and ground state.", "Er is calculated as trivalent, with its 4f electrons held in the core, so their moment and levels are left out. Its PAW file is pslibrary's, regenerated with an added f projector that was set by agreement with VASP."], "caution": "Some of these results are doubtful; see the notes after them.", "structure": {"cell": {"a": 4.151, "c": 9.453}, "sites": [["Er", "2a", 0, 0, 0], ["Ru", "4d", 0, 0.5, 0.25], ["Si", "4e", 0, 0, 0.3683]], "relaxed_in": "r²SCAN", "starting_structure": "a calculated one from the Materials Project"}, "values": {"sites": {"Er": {"Vzz_1e21_V_per_m2": null}, "Ru": {"Vzz_1e21_V_per_m2": 6.25, "asymmetry": 0.0, "Vzz_axis": "along c", "isotope": "101Ru", "quadrupole_coupling_size_MHz": 69.5, "highest_NQR_line_MHz": 20.9}, "Si": {"Vzz_1e21_V_per_m2": 2.0, "asymmetry": 0.0}}}, "ground_state": {"method": "r²SCAN", "program": "our DFT code", "energy_above_hull_meV_per_atom": 0, "magnetic_order_without_4f_moments": "none"}, "notes_on_the_results": {"notes": ["In 10²¹ V/m², Vzz comes out as −19.8 (asymmetry 0.00) at Er. That isn't given as a value, since the 4f electrons are frozen as a round shell, which leaves out their own gradient.", "By Löwdin's projections, Ru's d orbitals hold 7.57 electrons, and dxy + dx²−y² − (dxz + dyz)/2 − dz² is −0.17, with z along the axis of Vzz. These counts move charge from anions to cations, so they compare only between sites with like neighbours, and to about 0.03 electron. A positive imbalance makes Vzz more positive, but uneven p orbitals, which aren't counted, often outweigh it.", "At Si, a coarser mesh of k-points may change the gradient by up to a quarter, or by 0.04 × 10²¹ V/m² where it is small."]}, "run_times": {"this_property": ["Our DFT code, r²SCAN single point with electric field gradients, 2 runs (5 atoms): 10 s (2,304 k-points) and 22 s (4,800 k-points) on 4 vCPUs (AMD EPYC).", "Our DFT code, r²SCAN single point (5 atoms, 1,152 k-points): 9 s on 4 vCPUs (AMD EPYC).", "Together these used 2.7 vCPU-minutes."]}}